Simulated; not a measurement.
{"formula": "Fr3Bi2Cl9", "space_group": "P-3m1", "property": "vacancy", "of": {"defect": "Fr vacancy", "site": ["Fr", "1a", 0, 0, 0], "charge": 0}, "method": {"name": "r²SCAN+rVV10 supercell, relaxed in a fixed cell", "program": "dft", "known_error": "In 25 pure metals the vacancy's energy was 0.3 eV from the measured one on average and up to 1.1 eV off, and five vacancies other than O's in compounds with a gap were 0.2 to 1.1 eV too low; no alloy or metallic compound was checked, and of magnetic compounds only two oxides, whose O vacancies were 0.3 and 0.9 eV too high."}, "notes": ["It is in a supercell of 84 atoms that repeats every 13.2 Å.", "In the compound the chemical potential of Fr is at most its element's, and wherever it is lower, the vacancy costs less by as much.", "Only the neutral defect was calculated, though in a crystal with a gap a charged one may cost less.", "An element's sites are numbered in the order in which the structure lists them.", "The values leave out spin–orbit coupling.", "The remaining notes are on the crystal's structure and ground state.", "Nearly all the compounds of Fr from which the hull is built are copies of like elements' compounds, so a missing competing phase is likelier than usual.", "Without spin–orbit coupling, the gap in r²SCAN+rVV10 of a compound of Pb, Bi or Po can be far wider than the real one, as it is in PbTe and Bi₂Te₃.", "With spin–orbit coupling a gap in r²SCAN+rVV10 is usually too narrow, so it needn't be nearer the real one than the gap without."], "caution": "Some of these results are doubtful; see the notes after them.", "structure": {"cell": {"a": 7.61, "c": 9.426}, "sites": [["Fr", "1a", 0, 0, 0], ["Fr", "2d", "1/3", "2/3", 0.3376], ["Bi", "2d", "1/3", "2/3", 0.8102], ["Cl", "3e", 0.5, 0, 0], ["Cl", "6i", 0.1677, 0.8323, 0.663]], "relaxed_in": "r²SCAN+rVV10", "starting_structure": "a guess, made by putting other elements into another crystal's structure, with its cell estimated from like compounds, by learned potentials and a fit to DFT's volumes"}, "values": {"formation_energy_with_its_atom_put_in_its_element_eV": 5.39, "the_same_with_no_atom_moved_eV": 5.59, "element_as": "bcc Fr (space group Im-3m; a calculated form, as the solid has never been made)", "change_of_net_moment_muB": null}, "ground_state": {"method": "r²SCAN+rVV10", "program": "dft", "energy_above_hull_meV_per_atom": 0, "magnetic_order": "none"}, "notes_on_the_results": {"notes": ["Of the sites that DFT relaxed, the cheapest is Fr1.", "Relaxing moves the nearest atoms: 12 Cl by 0.10 Å outwards.", "It has no moment in this cell, where both spins share an odd number of electrons equally, though a lone vacancy would have at least one unpaired. The crystal's gap in r²SCAN+rVV10 is 3.41 eV, and the vacancy leaves 1.0 holes in the valence band or near it. Electrons or holes crowd the band of so small a cell, and an estimate of that, 0.05 eV, has been taken off the energy.", "Many real oxides, nitrides and halides trap a hole on one or two anions beside a cation's vacancy, and a functional without exact exchange tends to spread it. So such a vacancy's empty levels may lie much deeper in the gap, and nothing here shows that it is a shallow acceptor.", "A learned potential (PET-OMat) didn't learn Fr, so DFT started from the undistorted crystal. There was no general search for other minima, and one may be lower. 12 further starting structures for DFT had a new bond between two of the vacancy's anions, or one anion moved into the empty site. Those gave no clearly lower form. Also relaxed: Fr2, 0.07 eV higher (its largest move is Cl's 0.13 Å)."]}, "run_times": {"this_property": ["Choice of a supercell: 2 s on 16 vCPUs (Intel Xeon).", "r²SCAN+rVV10 relaxation in a fixed cell, 15 runs (4 k-points): from 4.8 min (83 atoms, 4 steps) to 88 min (83 atoms, 20 steps) on 16 vCPUs, summing to 8.8 h.", "r²SCAN+rVV10 single point, 31 runs (83 atoms): from 2.3 min (4 k-points) to 18 min (4 k-points, spin-polarised) on 16 vCPUs, summing to 4.5 h.", "r²SCAN+rVV10 single point, 2 runs (14 atoms): 45 s (24 k-points) and 51 s (48 k-points) on 4 vCPUs (Intel Xeon).", "Together these used 213 vCPU-hours.", "Its runs, timed or not, include those on the perfect crystal, but not any shared ones behind its element's energy."]}}